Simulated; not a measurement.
{"formula": "Cs2HfF6", "space_group": "P-3m1", "property": "point defect", "of": {"defect": "interstitial F"}, "method": {"name": "HSE06 supercell at one k-point, with the atoms held where r²SCAN left them after a search in PBEsol, and corrected for its size", "program": "VASP 6.6.1, with our DFT code for the band gap and the permittivities, and pydefect 0.10.1 for the correction", "known_error": "This sort of defect wasn't checked systematically, but donors' levels deeper than 0.1 eV were 0.3 eV from measured ones on average, and anion vacancies' 0.5 eV; it binds localised holes less deeply than our study in r²SCAN, by up to 2 eV in the widest gaps."}, "notes": ["Charges from +1 to −1 were calculated, in a supercell of 54 atoms whose images lie 10.0 Å apart. There, at one mean-value k-point, away from Γ, VASP relaxed eleven defect structures with PBEsol, and then, with r²SCAN, the best at each charge that the defect held. A relaxation stops, often at its first step in the second functional, once it is predicted to gain under 4 meV more in the first or 8 meV in the second, and that gain is counted. One that runs out of steps may have up to 50 meV left. The size correction (after Kumagai and Oba) uses a static permittivity of 7.2 to 7.5 by axis.", "Each charge's spin was chosen at a k-point that splits degenerate levels, and in PBEsol unless another came close there, so a higher one may be the true one. Only its likeliest places were calculated, so a lower one may have been missed. Only the nearest neighbours are listed, so longer bonds may be left out.", "The remaining notes are on the crystal's structure and ground state.", "The gap of a halide in r²SCAN is typically 25 to 35% too narrow, by our tests."], "caution": "Some of these results are doubtful; see the notes after them.", "values": {"host_band_gap_eV": 9.58, "stable_charges": [1, 0, -1], "further_charges_may_be_stable": true, "transition_levels": [{"charges": "+1/0", "above_valence_band_eV": 0.95, "below_conduction_band_eV": 8.63}, {"charges": "0/-1", "above_valence_band_eV": 2.87, "below_conduction_band_eV": 6.71}]}, "structure": {"cell": {"a": 6.382, "c": 4.982}, "sites": [["Cs", "2d", "1/3", "2/3", 0.3033], ["Hf", "1a", 0, 0, 0], ["F", "6i", 0.1514, 0.8486, 0.7778]], "relaxed_in": "r²SCAN", "starting_structure": "a measured one from the Crystallography Open Database"}, "ground_state": {"method": "r²SCAN", "program": "our DFT code", "energy_above_hull_meV_per_atom": 0, "magnetic_order": "none"}, "notes_on_the_results": {"notes": ["VASP then ran HSE06 on three of the defect's structures and on the perfect cell, with the atoms held. Those are the states that were stable in r²SCAN or might become so, and the hybrid hasn't tested any other charge. The valence-band top is the perfect cell's highest level, moved by r²SCAN's step from its k-point to the true top, and the gap of 9.6 eV is HSE06's by our DFT code. These values leave out spin–orbit coupling, which narrows the ground state's gap by 0.06 eV.", "As the Fermi level rises through the gap, the defect's charge goes from +1 to 0, then −1. (+1/0) lies 0.95 eV above the valence-band top and 8.63 eV below the conduction-band bottom. (0/−1) lies 2.87 eV above the valence-band top and 6.71 eV below the conduction-band bottom.", "Counting from the valence-band top, the study from r²SCAN's energies, in the same gap, has (0/−1) at 4.30 eV. That study's energy at a charge of 0 isn't plain r²SCAN's, whose self-interaction tends to spread a carrier. The trapped hole's energy is taken from its orbital, as calculated in the same structure without that carrier.", "At a charge of −1, it has 1 Hf at 2.06 Å, 2 F at 2.39 Å and 2 Cs at 2.76 Å, and 2 F atoms have moved 0.9 Å away from it. At a charge of 0, with one unpaired electron and 95% of the atoms' spin on two F, it has 1 F at 1.90 Å and 1 Hf at 2.16 Å, and one F atom has moved 0.8 Å away from it. At a charge of +1, it has 2 F at 1.73 Å.", "At a charge of +1, HSE06 leaves a force of 0.9 eV/Å, net of any in the perfect cell, on an atom, so that state might gain up to some tenths of an eV by relaxing. With self-interaction taken out, the study in r²SCAN traps a hole 4.30 eV from the valence-band top, at a charge of 0. Methods can differ by half an eV or more on such a carrier, even on one structure.", "No starting structure put a second hole into the first one's distortion, so a state with two may lie lower than any here, which would deepen its level or add one.", "In the study in r²SCAN, the last hole at a charge of +1 is bound hardly more deeply, if at all, than one that traps itself in the perfect crystal, which gains 1.89 eV with its self-interaction avoided. So it may belong or pass to the host, and that charge may not be stable. HSE06 often makes so wide a gap too narrow, by a few tenths of an eV or, in the widest, by over 2 eV, so levels may lie further from one edge or both than is given, and one just inside the true gap may be missed.", "The remaining notes are on the crystal's structure and ground state.", "Learned potentials relaxed some other structures of this formula and put them higher, and DFT didn't calculate them, so one may still be lower."]}, "run_times": {"this_property": ["Our DFT code, r²SCAN single point (9 atoms, 60 k-points): 3 s on 4 vCPUs (Intel Xeon Platinum 8488C).", "Our DFT code, HSE06 single point with band energies (9 atoms, 36 k-points, bands at 2 k-points): 36 s on 16 vCPUs (Intel Xeon).", "Our DFT code, r²SCAN single point with band energies (9 atoms, 150 k-points, bands at 4 k-points): 8 s on 4 vCPUs (Intel Xeon 6975P-C).", "Our DFT code, r²SCAN DFPT Γ-point phonons, permittivity and Born charges with their ground state (9 atoms, 60 k-points, further k-points of its own for the field's response): 32 s on 4 vCPUs (AMD EPYC).", "pydefect, finite-size charge corrections, 20 runs: 2 to 4 s each on 4 vCPUs, summing to 59 s.", "Its runs, timed or not, include those on the perfect crystal, and the semilocal search for the defect's structures."]}}